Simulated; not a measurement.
{"material": "amorphous Al₅₆Hf₄₄ oxynitride with 5% N", "nominal_atomic_percent": {"Al": 20.91, "Hf": 16.43, "N": 3.13, "O": 59.53}, "how_its_cells_were_made": "The learned potential PET-MAD-S 1.6 cooled 6 melts of about 100 atoms (starting temperature 4100 to 4500 K) at 91 to 98 K/ps, with its pressure corrected to DFT's, to 45% of their starting temperature, and then to 300 K in a few ps. VASP, in r²SCAN+rVV10 without spin, then relaxed each glass's atoms and volume at 0 K. Springs kept the hot anions from pairing. So fast a quench leaves more disorder than a real glass has, and the composition may really crystallise or unmix.", "cell": "Number 6 of 6. One cell's values scatter about the glass's.", "atoms_in_the_cell": {"Al": 20, "Hf": 17, "N": 4, "O": 58}, "structure": {"method": "A learned potential's quench, last relaxed in r²SCAN+rVV10 by our DFT code.", "cubic_cell_side_angstrom": 10.448, "positions_angstrom": {"Al": [[1.66, 6.01, 4.92], [5.45, 4.76, 6.93], [0.34, 8.01, 3.53], [6.23, 2.93, 3.54], [6.69, 1.81, 6.03], [5.94, 0.21, 2.57], [1.35, 4.89, 0.39], [1.79, 8.28, 9.67], [4.31, 10.16, 8.55], [1.64, 0.78, 9.06], [5.96, 9.54, 4.86], [3.38, 2.77, 1.85], [8.07, 8.28, 2.79], [2.95, 7.13, 1.98], [4.39, 5.19, 3.83], [3.95, 9.85, 0.91], [9.7, 1.26, 9.64], [4.28, 7.74, 6.39], [6.86, 6.62, 5.03], [3.44, 2.87, 5.07]], "Hf": [[4.81, 2.64, 9.12], [9.34, 1.06, 5.06], [5.61, 5.01, 1.03], [9.47, 6.16, 6.7], [3.2, 5.87, 8.94], [8.87, 5.3, 3.2], [9.36, 7.03, 0.1], [7.99, 3.39, 8.19], [7.22, 10.06, 10.2], [10.07, 10.11, 1.61], [0.69, 3.08, 3.39], [6.72, 6.75, 8.87], [1.49, 8.8, 6.55], [8.21, 9.3, 7.2], [8.0, 2.76, 1.12], [1.02, 3.47, 7.27], [2.73, 10.42, 3.45]], "N": [[2.36, 6.54, 0.32], [8.96, 7.17, 8.52], [6.91, 10.42, 6.12], [8.53, 0.85, 0.82]], "O": [[2.08, 10.1, 5.24], [5.7, 0.71, 9.16], [9.6, 7.05, 2.49], [3.31, 1.23, 8.86], [9.03, 2.89, 9.82], [6.93, 9.5, 3.38], [3.53, 8.79, 2.21], [6.05, 2.9, 7.37], [2.77, 7.3, 5.68], [7.83, 7.56, 6.2], [1.35, 9.64, 8.42], [2.08, 7.34, 8.17], [10.13, 5.3, 0.5], [0.18, 2.57, 5.38], [5.67, 9.87, 1.04], [8.33, 5.38, 5.13], [7.27, 6.81, 3.32], [9.42, 3.46, 2.36], [6.34, 1.83, 2.14], [1.02, 5.35, 6.48], [1.8, 6.9, 3.3], [3.44, 9.21, 9.85], [5.2, 2.53, 5.02], [3.45, 0.98, 1.54], [1.77, 4.38, 9.14], [5.49, 7.88, 5.14], [7.06, 4.28, 2.47], [4.16, 3.55, 0.37], [0.33, 8.53, 0.24], [6.57, 3.47, 10.09], [8.37, 2.04, 6.83], [9.91, 9.93, 6.27], [8.7, 0.02, 8.82], [2.64, 2.12, 3.63], [9.39, 9.26, 3.49], [4.67, 3.71, 2.83], [5.02, 6.15, 9.97], [1.83, 3.67, 1.67], [4.91, 6.54, 7.49], [1.22, 9.37, 2.67], [4.75, 0.05, 3.92], [7.61, 2.15, 4.44], [6.6, 8.73, 8.72], [0.44, 1.82, 8.34], [7.05, 5.17, 7.64], [2.65, 2.65, 6.55], [2.96, 4.63, 4.65], [0.25, 7.48, 5.33], [0.72, 0.76, 0.16], [5.6, 5.26, 5.17], [4.44, 6.17, 2.38], [0.28, 4.96, 3.97], [7.38, 6.15, 0.27], [3.95, 9.3, 7.09], [9.56, 4.37, 7.61], [8.27, 8.69, 1.02], [10.35, 1.19, 3.21], [4.18, 4.24, 8.06]]}}, "density": {"method": "The volume that VASP's r²SCAN+rVV10 gave after the learned potential's quench.", "known_error": "It was 4% from the measured density (root mean square) in 45 oxide glasses and dense films.", "g_per_cm3": 6.64}, "thermal_conductivity": {"method": "Calculated by the harmonic theory of Allen and Feldman, in r²SCAN+rVV10 without spin, by our plane-wave PAW DFT code. That relaxed the cell's atoms again at its volume, to 0.003 eV/Å, and found its force constants by perturbation theory, at 500 eV and Γ. They were interpolated to 4×4×4 wavevectors, with the long-ranged forces of the Born charges. A mode's diffusivity sums its couplings to the others by the heat flux, and we gave that sum's delta function a Gaussian's standard deviation of 1.4 meV, which is four spacings of the lower half of the modes. The modes have Bose–Einstein statistics, and the structure is frozen at every temperature. Anharmonicity, the long free paths of sound waves, any electrons' heat and a film's interfaces are left out.", "known_error": "It usually reads low, and it failed its check on films. For about 55 bulk oxide glasses at room temperature, it gave a median 0.8 of the measured value, and 0.65 to 1.1 for eight in ten. About a quarter of those were measured as diffusivities, which we multiplied by our own heat capacities. For 19 oxide and nitride films the median was 0.8 too, but that range was 0.5 to 1.6, and it predicted the changes between one laboratory's films no better than assuming none. In–Zn and In–Ga–Zn oxides read 0.45 to 0.75, and no oxide of Hf or Zr could be checked. Other temperatures are nearly unchecked, and the cold values can be much lower still, as Si₃N₄'s was at 100 K.", "at_300_k_w_per_m_k": 0.881, "along_x_y_and_z_at_300_k_w_per_m_k": [0.878, 0.912, 0.852], "by_temperature_w_per_m_k": {"100 K": 0.362, "150 K": 0.542, "200 K": 0.688, "250 K": 0.799, "300 K": 0.881, "400 K": 0.987, "500 K": 1.05, "600 K": 1.09}}, "dielectric_response": {"method": "Perturbation theory in r²SCAN+rVV10 by our DFT code, on a shifted 2×2×2 mesh, with the ions' part from the harmonic modes at Γ. One soft mode can dominate that part in a cell.", "known_error": "These weren't themselves checked against measurements. In 356 oxide cells both constants were a median 2% above those of a method in VASP, whose static constant erred by about 25% against measured oxides. That one was 1.6 to 1.8 times too high for five of nine films with much La or Zr, and only 0.4 to 0.6 of the four highest measured constants, those of Nb₂O₅, SrTa₂O₆, LaLuO₃ and a bismuth borate.", "electronic_dielectric_constant": 3.79, "static_dielectric_constant": 14.6, "mean_born_charges_e": {"Al": 2.89, "Hf": 4.72, "N": -2.7, "O": -2.19}}, "run_times": ["r²SCAN+rVV10 relaxation, perturbation theory with a field and Allen–Feldman sums in our DFT code (99 atoms): 534 s on 16 vCPUs (AMD EPYC)."]}